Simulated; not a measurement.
{"formula": "C26H30Cu2N4O10", "space_group": "P-1", "property": "magnetic ground state among collinear orders", "method": {"name": "r²SCAN+rVV10", "program": "dft", "known_error": "On insulators without a U in our tests, it told rightly whether a magnet has a net moment or is an antiferromagnet in 124 of 135, missed measured ordered moments by 0.4 μB on average, and gave an order to 9 of 22 that really have none. Its competing phases and elements may have used one too. Put on one zero, their energies agreed within 0.13 meV per atom in nine of ten, but about one magnetic run in fifty ended in another state."}, "notes": ["The moments are spins alone, and a site's is that within a sphere whose radius is about 0.4 of its atom's shortest bond.", "A label such as O1 counts that element's sites, in the structure's order.", "r²SCAN binds monovalent Cu in oxides too weakly against divalent Cu and the metal, by about 0.1 eV for each Cu atom in our test against measurement. So it makes Cu₂O unstable against CuO and Cu, though the real one is stable.", "Without a U, the gap in r²SCAN+rVV10 of a compound with moments on an open d shell can be several times too narrow."], "caution": "Some of these results are doubtful; see the notes after them.", "values": {"magnetic_order": "antiferromagnetic", "kind_of_order_is_decided_in_this_method": true, "net_moment_μB_per_formula_unit": 0.0, "site_moments_μB": {"Cu": [0.67, -0.67], "O1": [0.05, -0.05], "O2": [0.06, -0.06], "O3": [0.05, -0.05], "O4": [0.05, -0.05]}, "list_of_orders": [{"order": "spins opposed in all of the Cu–Cu pairs at 2.55 Å, none at 7.73 Å, all at 8.36 Å and all at 8.63 Å", "energy_meV_per_magnetic_atom": -26}, {"order": "spins opposed in all of the Cu–Cu pairs at 2.55 Å, none at 7.73 Å, all at 8.36 Å and none at 8.63 Å", "energy_meV_per_magnetic_atom": -26}, {"order": "spins opposed in all of the Cu–Cu pairs at 2.55 Å, all at 7.73 Å, all at 8.36 Å and all at 8.63 Å", "energy_meV_per_magnetic_atom": -26}, {"order": "spins opposed in all of the Cu–Cu pairs at 2.55 Å, all at 7.73 Å, all at 8.36 Å and none at 8.63 Å", "energy_meV_per_magnetic_atom": -26}, {"order": "the ground state's order (spins opposed in all of the Cu–Cu pairs at 2.55 Å, all at 7.73 Å, none at 8.36 Å and all at 8.63 Å)", "energy_meV_per_magnetic_atom": -26}, {"order": "parallel spins", "energy_meV_per_magnetic_atom": 0}]}, "structure": {"cell": {"a": 8.358, "b": 8.44, "c": 10.898, "alpha": 69.17, "beta": 67.89, "gamma": 75.51}, "sites": [["N", "2i", 0.183, 0.3296, 0.0326], ["N", "2i", 0.2343, 0.9023, 0.1905], ["H", "2i", 0.0232, 0.6484, 0.0375], ["H", "2i", 0.0407, 0.9626, 0.1019], ["H", "2i", 0.0813, 0.6351, 0.8663], ["H", "2i", 0.1133, 0.5483, 0.3384], ["H", "2i", 0.1912, 0.4617, 0.5473], ["H", "2i", 0.2014, 0.2813, 0.1268], ["H", "2i", 0.2319, 0.8691, 0.8924], ["H", "2i", 0.3115, 0.4457, 0.2486], ["H", "2i", 0.358, 0.5631, 0.4079], ["H", "2i", 0.361, 0.1777, 0.5476], ["H", "2i", 0.3686, 0.615, 0.696], ["H", "2i", 0.4419, 0.7962, 0.691], ["H", "2i", 0.4434, 0.8319, 0.264], ["H", "2i", 0.4677, 0.3141, 0.5685], ["H", "2i", 0.4607, 0.2568, 0.1229], ["Cu", "2i", 0.0727, 0.973, 0.3814], ["C", "2i", 0.0082, 0.4026, 0.0287], ["C", "2i", 0.1318, 0.2783, 0.4025], ["C", "2i", 0.1767, 0.9108, 0.0888], ["C", "2i", 0.2152, 0.4388, 0.3508], ["C", "2i", 0.2586, 0.8461, 0.5856], ["C", "2i", 0.2827, 0.857, 0.9738], ["C", "2i", 0.2953, 0.4472, 0.453], ["C", "2i", 0.3083, 0.3053, 0.917], ["C", "2i", 0.3995, 0.8362, 0.1812], ["C", "2i", 0.4143, 0.7377, 0.6275], ["C", "2i", 0.4259, 0.2928, 0.4931], ["C", "2i", 0.4543, 0.7866, 0.9657], ["C", "2i", 0.4857, 0.2263, 0.9275], ["O", "2i", 0.0382, 0.2365, 0.5272], ["O", "2i", 0.1346, 0.9052, 0.6756], ["O", "2i", 0.1629, 0.1943, 0.3176], ["O", "2i", 0.2598, 0.8662, 0.4649], ["O", "2i", 0.2814, 0.3466, 0.8052]], "relaxed_in": "r²SCAN+rVV10", "starting_structure": "a measured one from the Crystallography Open Database"}, "ground_state": {"method": "r²SCAN+rVV10", "program": "dft", "energy_above_hull_meV_per_atom": 170}, "notes_on_the_results": {"notes": ["By their coarse meshes of k-points, the list's energies can be several meV off.", "Spins are opposed in all of the Cu–Cu pairs at 2.56 Å. The spins form alternating (001) layers, 2.3 to 7.4 Å apart.", "This is the lowest state found from 17 collinear starts. The list's distances and energies, per Cu, are from rougher runs with fewer k-points, on the structure relaxed from parallel spins. With the two compared states relaxed and with the full k-points, this state lies 27 meV per Cu below parallel spins. The list leaves out further states, from −26 up."]}}